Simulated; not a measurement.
{"formula": "UCl3·7H2O", "space_group": "P-1", "property": "magnetic ground state among collinear orders", "method": {"name": "r²SCAN+rVV10", "program": "dft", "known_error": "On compounds of Ce, Yb and the actinides in our tests, it told rightly whether a magnet has a net moment or is an antiferromagnet in 29 of 41, and gave moments to 30 of 43 that have no magnetic order. Its competing phases and elements may have used any of our builds. Put on one zero, their energies agreed within 0.13 meV per atom in nine of ten, but about one magnetic run in fifty ended in another state."}, "notes": ["The moments are spins alone, and a site's is that within a sphere whose radius is about 0.4 of its atom's shortest bond.", "The values with spin–orbit coupling rest on a further run, with no atom moved and the spins started along c. All the others leave it out. A small change in an actinide's spin doesn't show that the coupling matters little.", "A partly filled 5f shell has several states in r²SCAN, and a calculation can end in one that is up to 0.1 eV per atom above the lowest, with another gap and another ranking of the magnetic orders.", "The moments on uranium are the spins alone, without the orbital moment, which opposes the spin and is usually as large or larger. The real moments on uranium, and their order, may be quite different, or they may vanish.", "r²SCAN puts the filled 5f levels of uranium too high and the empty ones too low, so the real gap may be much wider than r²SCAN's, as it was by 1.5 to 2 eV in our tests of three dioxides.", "With spin–orbit coupling a gap in r²SCAN+rVV10 is usually too narrow, so it needn't be nearer the real one than the gap without."], "caution": "Some of these results are doubtful; see the notes after them.", "values": {"magnetic_order": "ferromagnetic", "kind_of_order_is_decided_in_this_method": false, "net_moment_μB_per_formula_unit": 3.0, "magnetisation_T": 0.13, "site_moments_μB": {"U": 2.57}, "with_spin_orbit": {"sizes_of_spin_moments_μB": {"U": 2.46}, "net_spin_moment_μB_per_formula_unit": 2.9}, "without_it_on_the_same_k_points": {"sizes_of_spin_moments_μB": {"U": 2.57}, "net_spin_moment_μB_per_formula_unit": 3.0}, "list_of_orders": [{"order": "parallel spins", "energy_meV_per_magnetic_atom": 0}, {"order": "spins opposed in none of the U–U pairs at 4.59 Å, none at 6.01 Å, none at 6.95 Å and all at 7.25 Å", "energy_meV_per_magnetic_atom": 0.0}, {"order": "spins opposed in none of the U–U pairs at 4.59 Å, none at 6.01 Å, all at 6.95 Å and all at 7.25 Å", "energy_meV_per_magnetic_atom": 0.0}, {"order": "spins opposed in none of the U–U pairs at 4.59 Å, none at 6.01 Å, all at 6.95 Å and none at 7.25 Å", "energy_meV_per_magnetic_atom": 0.0}, {"order": "spins opposed in all of the U–U pairs at 4.59 Å, none at 6.01 Å, all at 6.95 Å and none at 7.25 Å", "energy_meV_per_magnetic_atom": 0.5}]}, "structure": {"cell": {"a": 7.817, "b": 8.183, "c": 9.137, "alpha": 69.97, "beta": 73.01, "gamma": 80.85}, "sites": [["U", "2i", 0.2179, 0.1822, 0.3245], ["O", "2i", 0.0286, 0.422, 0.172], ["O", "2i", 0.0583, 0.0785, 0.1667], ["O", "2i", 0.22, 0.4566, 0.3878], ["O", "2i", 0.2361, 0.0871, 0.6195], ["O", "2i", 0.3838, 0.3573, 0.0482], ["O", "2i", 0.4514, 0.9928, 0.187], ["O", "2i", 0.4745, 0.7771, 0.665], ["H", "2i", -0.0068, 0.1552, 0.0892], ["H", "2i", 0.0904, 0.5394, 0.774], ["H", "2i", 0.0875, 0.5295, 0.1063], ["H", "2i", 0.1249, 0.0372, 0.6955], ["H", "2i", 0.1192, 0.9832, 0.1233], ["H", "2i", 0.1998, 0.5728, 0.3165], ["H", "2i", 0.2642, 0.4716, 0.4713], ["H", "2i", 0.2646, 0.1755, 0.6573], ["H", "2i", 0.3546, 0.3679, 0.9479], ["H", "2i", 0.3831, 0.8731, 0.6498], ["H", "2i", 0.4331, 0.6789, 0.651], ["H", "2i", 0.4403, 0.9563, 0.8902], ["H", "2i", 0.4808, 0.8681, 0.2288], ["H", "2i", 0.4854, 0.6541, 0.9777], ["Cl", "2i", 0.1528, 0.8171, 0.4854], ["Cl", "2i", 0.2103, 0.774, 0.0449], ["Cl", "2i", 0.3464, 0.385, 0.7107]], "relaxed_in": "r²SCAN+rVV10", "starting_structure": "a calculated one from the Materials Project"}, "ground_state": {"method": "r²SCAN+rVV10", "program": "dft", "energy_above_hull_meV_per_atom": 0}, "notes_on_the_results": {"notes": ["By their coarse meshes of k-points, the list's energies can be several meV off.", "The lowest orders that were compared lie within 1 meV per magnetic atom of each other, so in this method the crystal would order only below about 10 K, if at all, unless other pairs of spins couple more strongly.", "The magnetic order is undecided, since the lowest states are too close to rank with confidence. One of them has opposed spins and no net moment, and the values are for another.", "This is the lowest state found from 17 collinear starts. The list's distances and energies, per U, are from rougher runs with fewer k-points, on the structure relaxed from parallel spins. With the full k-points, and relaxed only where that promised a gain, the best other state lies within 0.1 meV per U of it. The list leaves out further states, from 0.0 up."]}}